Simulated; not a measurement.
{"formula": "RbSb", "space_group": "P2_12_12_1", "property": "electric field gradients and quadrupole couplings", "method": {"name": "r²SCAN+rVV10", "program": "dft", "known_error": "In our tests on 74 crystals, 83 quadrupole couplings of various elements lay typically 10% from the measured ones, and within 25% four times in five, though small ones can be far off."}, "notes": ["The gradients are for atoms at rest. Vzz is the tensor's principal value of largest size. A coupling is the size of eQVzz/h, for the isotope's tabulated quadrupole moment Q (Stone, IAEA, INDC(NDS)-0833, 2021). A site's number counts its element's sites in the structure's order.", "Spin–orbit coupling is left out, which can move the gradients at and beside Sb. In our tests it moved some heavy elements' by next to nothing, and Bi's in Bi₂Se₃ by over half.", "The remaining notes are on the crystal's structure and ground state.", "Without spin–orbit coupling, a narrow gap in r²SCAN+rVV10 of a compound of Sb, Te, Hg or Tl can be too wide as well as too narrow."], "caution": "Some of these results are doubtful; see the notes after them.", "structure": {"cell": {"a": 7.188, "b": 7.288, "c": 12.781}, "sites": [["Rb", "4a", 0.0909, 0.101, 0.4177], ["Rb", "4a", 0.1756, 0.3388, 0.7844], ["Sb", "4a", 0.0891, 0.554, 0.533], ["Sb", "4a", 0.177, 0.1694, 0.1214]], "relaxed_in": "r²SCAN+rVV10", "starting_structure": "a measured one from the Crystallography Open Database"}, "values": {"sites": {"Rb1": {"Vzz_1e21_V_per_m2": -2.33, "asymmetry": 0.81, "isotope": "87Rb", "quadrupole_coupling_size_MHz": 7.53, "highest_NQR_line_MHz": 4.16}, "Rb2": {"Vzz_1e21_V_per_m2": 3.15, "asymmetry": 0.99, "isotope": "87Rb", "quadrupole_coupling_size_MHz": 10.2, "highest_NQR_line_MHz": 5.86}, "Sb1": {"Vzz_1e21_V_per_m2": -43.0, "asymmetry": 0.54, "Vzz_axis": "at 87° to its shortest bond (to Sb)", "isotope": "121Sb", "quadrupole_coupling_size_MHz": 564, "highest_NQR_line_MHz": 161}, "Sb2": {"Vzz_1e21_V_per_m2": -41.3, "asymmetry": 0.46, "Vzz_axis": "at 85° to its shortest bond (to Sb)", "isotope": "121Sb", "quadrupole_coupling_size_MHz": 542, "highest_NQR_line_MHz": 157}}}, "ground_state": {"method": "r²SCAN+rVV10", "program": "dft", "energy_above_hull_meV_per_atom": 0, "magnetic_order": "none"}, "notes_on_the_results": {"notes": ["By Löwdin's projections, Sb1's p orbital along the axis of Vzz holds 1.70 electrons, and the two across it 1.10 each on average; Sb2's p orbital along the axis of Vzz holds 1.69 electrons, and the two across it 1.08 each on average. These counts move charge from anions to cations, so they compare only between sites with like neighbours, and to about 0.03 electron. In our tests such counts followed large changes of a gradient, but not always those of about 10%.", "Where the asymmetry is near 1, Vzz's sign and axis say little."]}, "run_times": {"this_property": ["r²SCAN+rVV10 single point with electric field gradients (16 atoms, 72 k-points): 20 s on 16 vCPUs (AMD EPYC).", "r²SCAN+rVV10 single point (16 atoms, 72 k-points): 29 s on 16 vCPUs (AMD EPYC).", "Together these used 13 vCPU-minutes."]}}